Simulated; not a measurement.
{"formula": "SrGeS2", "space_group": "Pmc2_1", "property": "phonon spectrum", "method": {"name": "harmonic phonons by finite displacements in r²SCAN", "program": "The DFT code for the forces and phonopy 4.13 for the dynamical matrices, with our own scripts for the force constants, their interpolation and the sums", "known_error": "In our tests of r²SCAN on insulators without moments, the highest optical frequency at Γ, without any longitudinal shift, was typically 1.3% from the measured one (91 crystals) and the entropy at 298 K 1.2% (62), with nine in ten within about 6 and 4%, but one soft polar mode was 30% too low. Those tests had phonopy's usual interpolation, and not this one, which hasn't been tested against measurement. It's least sure for the softest sound waves, which it can make too stiff or too soft, and so for the displacements, above all in layers, chains or molecules."}, "notes": ["The force constants are from frozen waves at 10 distinct wavevectors, on a superlattice that is at least 11 Å across.", "The LO–TO splitting is from Born charges and ε∞ found by perturbation theory with r²SCAN.", "The optical frequencies at Γ are without the shift of the longitudinal modes.", "The sums over the modes are given whether or not the crystal survives to each temperature, and leave out anharmonicity and thermal expansion.", "An instability between the calculated wavevectors could be missed, as could a weak one to a uniform strain.", "The Debye temperature is that of a Debye spectrum with the same mean frequency, and can lie far from the usual one, which rests on the sound waves.", "Wavevectors q are in the reciprocal axes of the conventional cell."], "structure": {"cell": {"a": 4.06, "b": 4.169, "c": 11.109}, "sites": [["Sr", "2a", 0, 0.1999, 0], ["Ge", "2b", 0.5, 0.3764, 0.2337], ["S", "2a", 0, 0.2718, 0.7201], ["S", "2b", 0.5, 0.3023, 0.4368]], "relaxed_in": "r²SCAN", "starting_structure": "a calculated one from the Open Quantum Materials Database"}, "values": {"has_imaginary_modes": false, "highest_frequency_cm-1": 380, "optical_frequencies_at_gamma_cm-1": [55, 66, 77, 79, 94, 98, 117, 120, 121, 128, 132, 192, 201, 223, 224, 227, 229, 241, 244, 345, 378], "highest_longitudinal_frequency_at_gamma_cm-1": 380, "frequencies_at_zone_boundary_cm-1": {"q = (0, 0, 1/2)": [34, 34, 42, 42, 71, 71, 89, 89, 91, 91, 121, 121, 150, 150, 201, 201, 223, 223, 228, 228, 248, 248, 378, 378], "q = (0, 1/2, 0)": [65, 73, 80, 82, 95, 103, 110, 114, 116, 116, 161, 161, 181, 182, 182, 186, 211, 211, 251, 251, 260, 269, 340, 350], "q = (1/2, 0, 0)": [68, 85, 91, 93, 108, 109, 112, 113, 121, 133, 158, 170, 177, 189, 210, 212, 217, 224, 228, 239, 255, 260, 334, 353], "q = (1/2, 0, 1/2)": [73, 73, 91, 91, 109, 109, 117, 117, 126, 126, 164, 164, 182, 182, 213, 213, 224, 224, 226, 226, 258, 258, 346, 346], "q = (1/2, 1/2, 0)": [74, 86, 92, 95, 99, 104, 107, 114, 121, 129, 131, 142, 163, 172, 172, 178, 199, 203, 236, 239, 244, 251, 340, 351], "q = (0, 1/2, 1/2)": [75, 75, 77, 77, 94, 94, 115, 115, 119, 119, 157, 157, 182, 182, 185, 185, 211, 211, 251, 251, 266, 266, 345, 345], "q = (1/2, 1/2, 1/2)": [82, 82, 96, 96, 97, 97, 108, 108, 127, 127, 137, 137, 170, 170, 174, 174, 200, 200, 237, 237, 248, 248, 346, 346]}, "dispersion_cm-1": {"(ζ, 0, 0)": {"ζ = 0": [0, 0, 0, 55, 66, 77, 79, 94, 98, 117, 120, 128, 132, 192, 201, 207, 223, 227, 229, 241, 244, 276, 345, 378], "ζ = 1/8*": [30, 31, 45, 64, 72, 81, 85, 95, 104, 108, 125, 130, 165, 190, 192, 211, 223, 227, 234, 239, 246, 272, 343, 374], "ζ = 1/4*": [58, 60, 70, 76, 86, 92, 92, 103, 111, 124, 139, 141, 180, 188, 199, 215, 220, 227, 233, 233, 254, 265, 340, 364], "ζ = 3/8*": [68, 77, 84, 88, 101, 102, 107, 112, 119, 133, 152, 161, 177, 188, 210, 214, 216, 227, 229, 233, 259, 259, 336, 356], "ζ = 1/2": [68, 85, 91, 93, 108, 109, 112, 113, 121, 133, 158, 170, 177, 189, 210, 212, 217, 224, 228, 239, 255, 260, 334, 353]}, "(0, ζ, 0)": {"ζ = 0": [0, 0, 0, 55, 66, 77, 79, 98, 98, 119, 120, 121, 128, 132, 192, 201, 223, 224, 227, 239, 241, 277, 345, 380], "ζ = 1/8*": [24, 29, 42, 65, 67, 79, 81, 96, 101, 121, 127, 128, 130, 134, 191, 196, 222, 223, 235, 242, 245, 277, 343, 375], "ζ = 1/4*": [45, 51, 68, 69, 74, 90, 96, 103, 112, 120, 133, 135, 149, 156, 187, 189, 218, 219, 243, 249, 251, 276, 341, 364], "ζ = 3/8*": [61, 66, 76, 77, 89, 105, 106, 111, 113, 116, 150, 154, 170, 175, 184, 186, 214, 214, 248, 251, 257, 272, 340, 354], "ζ = 1/2": [65, 73, 80, 82, 95, 103, 110, 114, 116, 116, 161, 161, 181, 182, 182, 186, 211, 211, 251, 251, 260, 269, 340, 350]}, "(0, 0, ζ)": {"ζ = 0": [0, 0, 0, 56, 66, 77, 79, 94, 98, 117, 120, 121, 132, 154, 201, 201, 223, 224, 227, 229, 244, 251, 378, 378], "ζ = 1/8*": [9, 11, 18, 54, 63, 78, 81, 94, 98, 111, 120, 121, 136, 154, 201, 201, 223, 224, 227, 229, 244, 251, 378, 378], "ζ = 1/4*": [18, 22, 36, 49, 58, 82, 84, 93, 96, 100, 120, 121, 142, 153, 201, 201, 223, 223, 227, 228, 245, 250, 378, 378], "ζ = 3/8*": [26, 32, 41, 50, 55, 85, 86, 88, 91, 94, 120, 121, 146, 152, 201, 201, 223, 223, 228, 228, 246, 249, 378, 378], "ζ = 1/2": [34, 34, 42, 42, 71, 71, 89, 89, 91, 91, 121, 121, 150, 150, 201, 201, 223, 223, 228, 228, 248, 248, 378, 378]}}, "density_of_states": {"bin_width_cm-1": 20, "percent_of_modes": [0, 1, 2, 10, 12, 13, 7, 6, 6, 9, 5, 11, 9, 2, 0, 0, 1, 6, 1]}, "mean_frequency_cm-1": 169, "mean_frequency_by_element_cm-1": {"Sr": 116, "Ge": 141, "S": 210}, "debye_temperature_of_the_mean_frequency_K": 325, "widest_gap_cm-1": 57, "branch_groups": [{"branches": 22, "range_cm-1": [0, 277], "kinetic_energy_percent": {"S": 48, "Sr": 27, "Ge": 25}}, {"branches": 2, "range_cm-1": [334, 380], "kinetic_energy_percent": {"S": 72, "Ge": 27}}], "zero_point_energy_meV_per_atom": 31.5, "vibrational_free_energy_meV_per_atom": {"50 K": 31, "100 K": 27, "200 K": 8, "298 K": -23, "600 K": -158, "1000 K": -397}, "vibrational_entropy_J_per_K_mol_atoms": {"50 K": 3.7, "100 K": 11.7, "200 K": 24.9, "298 K": 34.0, "600 K": 50.8, "1000 K": 63.4}, "isochoric_heat_capacity_J_per_K_mol_atoms": {"50 K": 7.5, "100 K": 15.7, "200 K": 21.7, "298 K": 23.4, "600 K": 24.5, "1000 K": 24.8}, "isochoric_specific_heat_at_298_K_J_per_g_K": 0.416, "mean_on_site_force_constant_N_per_m": {"Sr": 80, "Ge": 116, "S": 94}, "rms_displacement_along_one_axis_at_298_K_Å": {"Sr": 0.1, "Ge": 0.106, "S": 0.103}, "rms_displacement_along_one_axis_at_0_K_Å": {"Sr": 0.044, "Ge": 0.047, "S": 0.055}, "rms_displacement_by_axis_at_298_K_Å": {"Sr": {"a": 0.091, "b": 0.094, "c": 0.113}, "Ge": {"a": 0.112, "b": 0.115, "c": 0.091}, "S": {"a": 0.103, "b": 0.108, "c": 0.099}}}, "ground_state": {"method": "r²SCAN", "program": "dft", "energy_above_hull_meV_per_atom": 68, "magnetic_order": "none"}, "notes_on_the_results": {"notes": ["For the interpolation, each force constant, apart from the dipoles' part, which is summed by Ewald's method, is shared among its pair's periodic images, with weights that fall as the seventh power of their distance, and the shares are then adjusted to meet Born and Huang's conditions of rotational invariance and zero stress. That leaves the modes at the superlattice's own wavevectors as they were calculated.", "The zone's boundary is listed only where a wave doubles the cell. The softest mode there has 41% of its kinetic energy on Sr, 31% on Ge and 28% on S, and moves the atoms mostly along b.", "The dispersion's lines are in the reciprocal axes of the conventional cell, and run from Γ up to the wave that doubles the primitive cell. A point with * is interpolated, which is least sure for the lowest branches, and can make a real mode imaginary, or an imaginary one real. At ζ = 0 the longitudinal modes have their shift for that direction.", "The remaining notes are on the crystal's structure and ground state.", "At its size, the gap in r²SCAN is typically 20 to 40% too narrow, by our tests, and can be under half the real one."]}, "run_times": {"this_property": ["r²SCAN single point, 17 runs (8 atoms, 128 k-points): 24 to 72 s each on 4 vCPUs (Intel Xeon), summing to 14 min.", "r²SCAN single point, 72 runs: from 7 s (16 atoms, 64 k-points) to 48 s (32 atoms, 32 k-points) on 16 vCPUs, summing to 21 min.", "r²SCAN DFPT permittivity and Born charges with their ground state (8 atoms, 120 k-points, 360-point k-mesh for the density and further k-points of its own for the field's response): 1.9 min on 16 vCPUs (Intel Xeon).", "phonopy, phonon spectrum and thermal properties from given force constants (8 atoms): 2 s on 4 vCPUs (AMD EPYC).", "phonopy, phonon spectrum and thermal properties from given force constants (8 atoms): 6 s on 1 vCPU (Intel Xeon).", "phonopy, phonon density of states from given force constants (8 atoms): 2 s on 1 vCPU (Intel Xeon).", "phonopy, phonon dispersion from given force constants (8 atoms): 1 s on 1 vCPU (Intel Xeon).", "Together these used 7.0 vCPU-hours."]}}